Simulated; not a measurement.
{"formula": "CaFe4(PO4)4", "space_group": "P1", "property": "band gap", "method": {"name": "HSE06, without phonons or spin–orbit coupling", "program": "dft", "known_error": "In our tests on 44 magnetic insulators of 3d metals, HSE06 missed the measured gap, mostly an edge of absorption, by 0.7 eV on average, and was usually too wide."}, "notes": ["Coordinates of k are in the reciprocal axes of the conventional cell.", "The remaining notes are on the crystal's structure and ground state.", "r²SCAN+U can choose the wrong magnetic order, or give one to a crystal that really has none."], "caution": "The crystal's structure or ground state is in some doubt; see the notes after the results.", "structure": {"cell": {"a": 5.371, "b": 8.455, "c": 8.719, "alpha": 93.58, "beta": 93.69, "gamma": 102.97}, "sites": [["Ca", "1a", -0.0054, -0.0029, -0.0012], ["Fe", "1a", 0.2915, 0.6819, 0.0133], ["Fe", "1a", 0.3842, 0.2408, 0.4971], ["Fe", "1a", 0.7477, 0.7901, 0.5145], ["Fe", "1a", 0.7084, 0.3201, 0.0139], ["P", "1a", 0.1943, 0.3231, 0.1717], ["P", "1a", 0.2482, 0.852, 0.3388], ["P", "1a", 0.7403, 0.6687, 0.8386], ["P", "1a", 0.884, 0.1785, 0.6746], ["O", "1a", 0.0284, 0.7482, 0.8577], ["O", "1a", 0.1674, 0.2538, 0.6548], ["O", "1a", 0.1601, 0.4764, 0.0969], ["O", "1a", 0.1737, 0.8458, 0.1658], ["O", "1a", 0.3004, 0.0281, 0.4086], ["O", "1a", 0.325, 0.3682, 0.3361], ["O", "1a", 0.3512, 0.2256, 0.0761], ["O", "1a", 0.4889, 0.7829, 0.3579], ["O", "1a", 0.6107, 0.7915, 0.9272], ["O", "1a", 0.6435, 0.6485, 0.6661], ["O", "1a", 0.7182, 0.2749, 0.5876], ["O", "1a", 0.6636, 0.5065, 0.9074], ["O", "1a", 0.8209, 0.9992, 0.6102], ["O", "1a", 0.8423, 0.1802, 0.846], ["O", "1a", 0.922, 0.2115, 0.1684], ["O", "1a", 1.0317, 0.7477, 0.4204]], "relaxed_in": "r²SCAN+U (U = 2.5 eV on Fe)", "starting_structure": "a calculated one from the Alexandria database"}, "values": {"band_gap_eV": 1.84, "gap_type": "direct", "valence_top_at": "zone-boundary point k = (−0.5, 0.5, 0.5)", "conduction_bottom_at": "zone-boundary point k = (−0.5, 0.5, 0.5)", "least_direct_gap_eV": 1.84, "sizes_of_the_largest_moments_within_atomic_spheres_μB": {"Fe": 3.88, "O": 0.12}}, "ground_state": {"method": "r²SCAN+U", "program": "dft", "energy_above_hull_meV_per_atom": 74, "band_gap_eV": 1.21, "magnetic_order": "ferrimagnetic"}, "notes_on_the_results": {"notes": ["Both edges belong to the spin of the positive moments.", "The valence bands are as high at the zone-boundary point k = (0, 0, 0.5), to within 0.01 eV.", "The remaining notes are on the crystal's structure and ground state.", "The crystal's relaxation moved far from the starting structure.", "Its opposed Fe moments are equal, as in an antiferromagnet, and it counts as ferrimagnetic only because no symmetry relates their sites."]}, "run_times": {"this_property": ["HSE06 single point with band energies (25 atoms, 20 k-points, bands at 6 k-points, spin-polarised): 2.1 min on 16 vCPUs (AMD EPYC)."]}}